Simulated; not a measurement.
{"formula": "MgMoN2", "space_group": "P6_3/mmc", "property": "dielectric response", "method": {"name": "r²SCAN perturbation theory, at 0 K", "program": "dft", "known_error": "In our tests against measurements, in r²SCAN, electronic permittivities over 5, in transition metals' compounds, were typically 16% too high (12 crystals), and static ones under 20 in those compounds were 13% off (10, mostly measured at room temperature)."}, "notes": ["In our tests on crystals that have gaps under 1.5 eV and no Pb or Bi, the electronic permittivity was up to 40% off.", "The indices and the reflectance, at normal incidence, hold well below the gap and above the vibrations, and the polarisability is by Clausius and Mossotti's relation. A single permittivity is a mean over directions, and the single index and the reflectance follow from the mean electronic permittivity. The principal indices are listed lowest first, and the birefringence is their spread.", "Tensors have x along a and y in the plane of a and b, and a Born tensor is that of the atom at its site's listed position, with a row for each direction of the field.", "The listed frequencies are harmonic, at Γ and transverse, with each degenerate set given once. Stability away from Γ wasn't calculated."], "values": {"static_permittivity": 15.2, "electronic_permittivity": 11.2, "ionic_permittivity": 4.08, "refractive_index": 3.34, "principal_refractive_indices": [2.502, 3.689, 3.689], "birefringence": 1.187, "reflectance_below_the_gap": 0.291, "electronic_polarisability_Å3_per_formula_unit": 7.11, "static_permittivity_tensor": [[17.3, 0, 0], [0, 17.3, 0], [0, 0, 11.0]], "electronic_permittivity_tensor": [[13.6, 0, 0], [0, 13.6, 0], [0, 0, 6.26]], "born_charges_e": [{"site": "Mg", "mean": 2.48, "tensor": [[2.07, 0, 0], [0, 2.07, 0], [0, 0, 3.3]]}, {"site": "Mo", "mean": 1.15, "tensor": [[1.48, 0, 0], [0, 1.48, 0], [0, 0, 0.48]]}, {"site": "N", "mean": -1.81, "tensor": [[-1.78, 0, 0], [0, -1.78, 0], [0, 0, -1.89]]}], "infrared_active_frequencies_cm-1": [265, 406, 579, 714], "permittivity_that_each_adds": [1.05, 1.17, 1.43, 0.42], "other_optical_frequencies_cm-1": [123, 210, 230, 428, 538, 543, 575, 779, 791, 793], "highest_polar_longitudinal_frequency_cm-1": 798}, "structure": {"cell": {"a": 2.909, "c": 10.527}, "sites": [["Mg", "2a", 0, 0, 0], ["Mo", "2c", "1/3", "2/3", 0.25], ["N", "4f", "1/3", "2/3", 0.6275]], "relaxed_in": "r²SCAN", "starting_structure": "a measured one from the Crystallography Open Database"}, "ground_state": {"method": "r²SCAN", "program": "dft", "energy_above_hull_meV_per_atom": 0, "magnetic_order": "none"}, "notes_on_the_results": {"notes": ["Of the 4.08 that the ions add to the mean permittivity, 1.43 comes from the vibration at 579 cm⁻¹ (kinetic energy 81% N and 14% Mo), 1.17 from that at 406 cm⁻¹ (83% Mg and 16% Mo) and 1.05 from that at 265 cm⁻¹ (79% Mg and 21% Mo). The polar vibrations' mean frequency, weighted by what each adds and taken over inverse squares, is 387 cm⁻¹.", "The lowest optical vibration's kinetic energy is 85% Mo and 15% N, and the highest one's 89% N and 11% Mg.", "The structure's symmetry forbids piezoelectricity.", "The remaining notes are on the crystal's structure and ground state.", "At its size, the gap in r²SCAN is typically 20 to 40% too narrow, by our tests, and can be under half the real one."]}, "run_times": {"this_property": ["r²SCAN DFPT Γ-point phonons, permittivity and Born charges with their ground state (8 atoms, 243 k-points, 400-point k-mesh for the field's response in a reduced basis): 36 s on 16 vCPUs (AMD EPYC)."]}}